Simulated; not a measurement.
{"fragment": "WCl6", "formula": "WCl6", "covered_by": "Si*, 18 in the cell, or 14.5 a nm²", "face": "tetragonal WSi₂(112)", "about": "Part of a network of reactions for the thermal atomic layer deposition of WSi2 on itself. The slab was cut from the crystal at rev-vdW-DF2's lattice (a = 3.226, c = 7.858 Å), and is 8.4 Å thick, with its lowest 57% of atoms held and Si outermost. In rev-vdW-DF2 it had the lowest surface energy of 19 endings of 9 low-index faces that aren't polar, each in its smallest cell, at chemical potentials midway between those of the film's equilibria with its two neighbouring solids. In rev-vdW-DF2's tests of this slab with Cl, CO and an adatom, a finer k-mesh than the energies' moved an energy of adsorption by up to 0.005 eV (0.3%), a wider cell (where the site was the same) by 0.04 eV (2.4%), and more held layers by 0.09 eV (5.5%), where the percentages are of those energies' mean size. Its outer atoms shift off their symmetric places, in patterns that lie within 0.02 eV a cell of one another. The film is taken to be this form of the crystal, though it may grow in another, or be amorphous.", "method": "Plane-wave PAW DFT in our DFT code. rev-vdW-DF2 made the structures and vibrations, from starts that learned potentials proposed, and r²SCAN+rVV10, optB88-vdW and RPBE are single points on those structures. optB88-vdW is close kin to rev-vdW-DF2, so their agreement shows little. RPBE has no dispersion, so it binds large fragments too weakly, to the slab and to each other. A star marks what is adsorbed. Energies are electronic, with no zero-point energy unless they say so. PET-MAD ran with D3 dispersion. The slab is W24Si60, with its lowest 48 atoms held, in a cell of 1.24 nm² by 30 Å, with a dipole correction. Its k-mesh is 2×2 shifted for structures and 3×3 for energies, which are extrapolated from a Gaussian smearing of 0.2 eV. Each energy had a search for lower electronic states. rev-vdW-DF2's also tested for a magnet, and the other methods have spin only where it found one. In a bond or a structure the slab's atoms are marked (s) and the layer's (l), and z is from the slab's highest atom under the layer alone. Atoms count as bonded within 1.22 times the sum of their covalent radii plus 0.1 Å, and hollows of different stacking aren't told apart. Wavenumbers are with the slab held still, so by the reduced mass the stretch of a bond to one of its atoms is too low, by up to about half where that atom is much the lighter. The layer is held still too, so the stretch of a heavy atom's bond to one of its light atoms can be several times too low. The layer serves as the surface. Its atoms stay near their places in the lowest arrangement found in which all touch the slab, and none of the slab's moves by over about 1.8 Å. Each energy is taken against that layer alone. Whatever the equation names is added to the whole layer. Whether such a layer would form, or last at a process's temperature, isn't tested here.", "the_layer_alone_in_rev-vdW-DF2": {"copies_by_their_bonds": {"Si to 1 Si": 7, "Si to 2 Si and 1 W": 6, "Si to 2 Si": 2, "Si to 1 Si and 1 W": 1, "Si to 3 Si and 1 W": 1, "Si to 3 Si": 1}, "contacts_of_bonding_length_between_copies": {"Si–Si": 27}, "it_rebuilds_the_face": "It moves atoms of the slab by up to about 1.4 Å."}, "known_errors": ["Against 9 binding energies of H, O and small molecules on Ru, Rh and Ir, derived from measurements, the mean absolute error was 0.33 eV (29% of the mean size) in rev-vdW-DF2, 0.49 (43%) in r²SCAN+rVV10, 0.33 (29%) in optB88-vdW and 0.29 (25%) in RPBE. In rev-vdW-DF2, all of them were too strong. RPBE's error is mostly that of NH₃ and two alkanes, which it binds too weakly or not at all. In rev-vdW-DF2, 7 differences between them of over 0.2 eV (0.61 on average) were 25% off, and 100% had the right sign. So rev-vdW-DF2 missed our pass mark (0.2 eV and 25%, with differences under 50% off and 85% right in sign). Trends between faces are barely tested. No measured case had a halogen, a precursor or a large ligand, or was on Mo or a compound.", "In all 26 whole reactions that were checked against tabulated enthalpies (of metal halides, carbonyls and RuO₄), all four methods put the way from the gaseous precursor to the film too far uphill, by a mean 1.6 to 1.9 eV a molecule (47% to 57% of the mean size). Their spread doesn't show this error, and how it's shared among the steps is unknown.", "That check is of clean faces. Among spectators only two values were checked, water's binding among O on Ru and CO's barrier to burning among O on Rh (with 0.44 of a layer, against the measured 0.5), and the mean absolute error was 0.18 eV (20% of the mean size) in rev-vdW-DF2, 0.33 (37%) in r²SCAN+rVV10, 0.18 (21%) in optB88-vdW and 0.27 (30%) in RPBE. These are too few for a pass.", "A lower arrangement may exist. A fragment that is no step's reactant has seldom had such a start.", "Of 161 random states and tops on covered faces, a search twice as long from another seed found one lower by over 0.1 eV for 29 (18%), by 1.12 eV at most, and only a higher one for 25. It found one for 1 of the 2 that had none.", "In 14 random cases with no spin in the narrower cells, VASP's r²SCAN+rVV10 gave the saddles' heights over their two ends within 0.008 eV of this program's on average (1.0% of their mean size), and 0.04 eV at worst."], "search": "The learned potential PET-MAD relaxed 112 starts, and then 96 changes to the lowest. The starts brought the free molecule down onto the layer, so a lower form may lie behind a barrier. Another learned potential relaxed the lowest again, with more starts. DFT relaxed 4 of the proposed structures.", "reaction": "WCl6(g) → WCl6*", "its_energy_eV": {"clean": {"rev-vdW-DF2": -2.27, "r²SCAN+rVV10": -2.83, "optB88-vdW": -2.41, "RPBE": -1.3}}, "in_rev-vdW-DF2": {"bonded": "Cl to 1 Si (×2)", "bonded_on_the_clean_face": "Cl to 1 Si (×2)", "bonds_to_the_slab_Å": {"Cl3–Si(l)": [2.24], "Cl7–Si(l)": [2.2]}, "own_bonds_Å": {"W1–Cl2": 2.29, "W1–Cl3": 2.61, "W1–Cl4": 2.27, "W1–Cl5": 2.27, "W1–Cl6": 2.33, "W1–Cl7": 2.65}, "bader_charge_e": -1.23, "bader_charges_e": {"W1": 1.96, "Cl2": -0.46, "Cl3": -0.68, "Cl4": -0.43, "Cl5": -0.43, "Cl6": -0.52, "Cl7": -0.67}, "work_function_eV": {"the_layer_alone": 4.77, "with_it": 5.44}, "moment_of_the_cell_μB": 1.6, "structure_Å": "W1 0.00 0.00 5.77; Cl2 0.52 2.16 6.31; Cl3 -0.98 1.15 3.64; Cl4 -2.08 -0.05 6.67; Cl5 1.01 -1.03 7.52; Cl6 -0.27 -1.92 4.47; Cl7 2.35 0.15 4.56; Si(l) -0.14 0.15 1.82; Si(l) 2.04 -0.52 2.49"}, "doubts": ["Some of these results are doubtful; see the notes after them."], "notes_on_the_results": {"doubts": ["In rev-vdW-DF2 1 of 4 starts of WCl6* didn't stay as they were. The lowest of those moved an atom of the surface by 1.8 Å, 0.45 eV above the given state.", "In rev-vdW-DF2 1 of 5 starts of WCl6* on the clean face didn't stay as they were. The lowest of those became WCl5* + Cl*, 0.02 eV above the given state, which may be short-lived."]}, "run_times": ["a search for a fragment's layers with the learned potential PET-MAD (113 atoms): 3,032 s on 16 vCPUs (AMD EPYC).", "anneals by molecular dynamics, and relaxations with a learned potential, and not DFT (102 atoms): 103 s on one shared H100.", "relaxations with a learned potential, and not DFT, 2 runs (102 to 109 atoms): 2 to 15 s each on one shared H100.", "rev-vdW-DF2 relaxation of a slab in our DFT code, 9 runs (102 to 109 atoms): 54 to 588 s each on 16 vCPUs (AMD EPYC).", "rev-vdW-DF2 single point on a slab in our DFT code, with a search for lower electronic states, 3 runs (102 atoms): 35 to 361 s each on 16 vCPUs (AMD EPYC, Intel Xeon).", "a search for a fragment's poses with the learned potential PET-MAD (109 atoms): 890 s on 16 vCPUs (Intel Xeon).", "r²SCAN+rVV10 single point on a slab in our DFT code, with a search for lower electronic states (102 atoms): 143 s on 16 vCPUs (AMD EPYC).", "optB88-vdW single point on a slab in our DFT code, with a search for lower electronic states (102 atoms): 178 s on 16 vCPUs (Intel Xeon).", "RPBE single point on a slab in our DFT code, with a search for lower electronic states (102 atoms): 34 s on 16 vCPUs (AMD EPYC).", "rev-vdW-DF2 single point on a slab in our DFT code, with a search for lower electronic states (109 atoms): 192 s on 32 vCPUs (AMD EPYC).", "rev-vdW-DF2 force constants of an adsorbate by finite differences in our DFT code, 2 runs (109 atoms): 391 to 860 s each on 16 vCPUs (AMD EPYC, Intel Xeon).", "r²SCAN+rVV10 single point on a slab in our DFT code, with a search for lower electronic states (109 atoms): 500 s on 32 vCPUs (AMD EPYC).", "optB88-vdW single point on a slab in our DFT code, with a search for lower electronic states (109 atoms): 207 s on 32 vCPUs (AMD EPYC).", "RPBE single point on a slab in our DFT code, with a search for lower electronic states (109 atoms): 113 s on 32 vCPUs (AMD EPYC)."]}